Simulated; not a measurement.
{"series": "Core levels after adsorption of MeOH on α-cristobalite SiO₂(101)", "what_changes": "how the surface is ended", "about": "These values are gathered from the members' own records, and the series may have further members that aren't given here. A pair of members is compared in the methods that have both. The methods disagree on it if two put it in opposite orders, each by more than any stated margin, and it's otherwise too close to tell if one is within that margin. Signs are counted likewise. A percentage is null where the mean size is within the margin. Agreement between methods doesn't show that they're right.", "quantities": [{"quantity": "O 1s binding energy from the clean face's vacuum level, in eV", "methods_and_checks": ["Plane-wave PAW DFT in VASP 6.6.1, as the difference of total energies with and without a core hole, corrected on a surface for the hole's periodic images. Each functional takes the same structure, which r²SCAN+rVV10 in our DFT code relaxed, mostly from a learned potential's proposal. Each element's binding energies are tied to one measured line, so the functionals' agreement on their size shows little, and it's their changes between members that test them. The runs have a frozen core, and on our test molecules r²SCAN's 2p shifts of Al, Si, P and S were on average 6 to 7% larger than all-electron PySCF's, by up to 0.6 eV, and some metals' were off by as large a share or more. A small shift whose initial- and final-state parts nearly cancel can be off by a larger one. A member with unlike atoms of an element gives the sort that its note names. Unless the quantity names an element, that atom can be of another element from one member to the next, as the one that binds comes first. Outside metals each face has its own zero, its vacuum level, so a change of binding energy between faces includes that of their potentials, and spectra wouldn't show it as it stands. Members can differ in their site and coverage, and their own records have the known errors."], "members": [{"member": "α-cristobalite SiO₂(101) with 4.9 single silanols per nm²", "note": "1s of O in MeOH (which has no bond to the surface), bonded to H and C; its sort is unchecked against measurements", "r²SCAN": 539.13, "HSE06": 539.12, "PBEsol": 539.18}, {"member": "α-cristobalite SiO₂(101) with 2.4 OSiMe₃ and 2.4 OH per nm²", "note": "1s of O in MeOH (which has no bond to the surface), bonded to H and C; its sort is unchecked against measurements", "r²SCAN": 537.82, "HSE06": 537.8, "PBEsol": 537.83}], "agreement": {"margin": 0.1, "all methods": {"on_each_member's_sign": {"agree": 2, "disagree": 0}, "on_each_pair's_order": {"agree": 1, "disagree": 0}}, "HSE06 against r²SCAN": {"on_each_member's_sign": {"agree": 2, "disagree": 0}, "on_each_pair's_order": {"agree": 1, "disagree": 0}, "mean_difference": -0.015, "mean_absolute_difference_as_percent_of_the_mean_size": 0.0, "mean_absolute_difference_in_changes_between_members_as_percent_of_their_mean_size": 0.8}, "PBEsol against r²SCAN": {"on_each_member's_sign": {"agree": 2, "disagree": 0}, "on_each_pair's_order": {"agree": 1, "disagree": 0}, "mean_difference": 0.03, "mean_absolute_difference_as_percent_of_the_mean_size": 0.0, "mean_absolute_difference_in_changes_between_members_as_percent_of_their_mean_size": 3.1}}}, {"quantity": "shift from free MeOH's O bonded to H and C, in eV", "methods_and_checks": ["Plane-wave PAW DFT in VASP 6.6.1, as the difference of total energies with and without a core hole, corrected on a surface for the hole's periodic images. Each functional takes the same structure, which r²SCAN+rVV10 in our DFT code relaxed, mostly from a learned potential's proposal. Each element's binding energies are tied to one measured line, so the functionals' agreement on their size shows little, and it's their changes between members that test them. The runs have a frozen core, and on our test molecules r²SCAN's 2p shifts of Al, Si, P and S were on average 6 to 7% larger than all-electron PySCF's, by up to 0.6 eV, and some metals' were off by as large a share or more. A small shift whose initial- and final-state parts nearly cancel can be off by a larger one. A member with unlike atoms of an element gives the sort that its note names. Unless the quantity names an element, that atom can be of another element from one member to the next, as the one that binds comes first. Outside metals each face has its own zero, its vacuum level, so a change of binding energy between faces includes that of their potentials, and spectra wouldn't show it as it stands. Members can differ in their site and coverage, and their own records have the known errors."], "members": [{"member": "α-cristobalite SiO₂(101) with 4.9 single silanols per nm²", "note": "1s of O in MeOH (which has no bond to the surface), bonded to H and C; counted from free MeOH's O bonded to H and C; its sort is unchecked against measurements", "r²SCAN": 0.02, "HSE06": 0.02, "PBEsol": 0.0}, {"member": "α-cristobalite SiO₂(101) with 2.4 OSiMe₃ and 2.4 OH per nm²", "note": "1s of O in MeOH (which has no bond to the surface), bonded to H and C; counted from free MeOH's O bonded to H and C; its sort is unchecked against measurements", "r²SCAN": -1.28, "HSE06": -1.3, "PBEsol": -1.35}], "agreement": {"margin": 0.1, "all methods": {"on_each_member's_sign": {"agree": 1, "disagree": 0, "too_close_to_tell": 1}, "on_each_pair's_order": {"agree": 1, "disagree": 0}}, "HSE06 against r²SCAN": {"on_each_member's_sign": {"agree": 1, "disagree": 0, "too_close_to_tell": 1}, "on_each_pair's_order": {"agree": 1, "disagree": 0}, "mean_difference": -0.01, "mean_absolute_difference_as_percent_of_the_mean_size": 1.5, "mean_absolute_difference_in_changes_between_members_as_percent_of_their_mean_size": 1.5}, "PBEsol against r²SCAN": {"on_each_member's_sign": {"agree": 1, "disagree": 0, "too_close_to_tell": 1}, "on_each_pair's_order": {"agree": 1, "disagree": 0}, "mean_difference": -0.045, "mean_absolute_difference_as_percent_of_the_mean_size": 6.9, "mean_absolute_difference_in_changes_between_members_as_percent_of_their_mean_size": 3.8}}}, {"quantity": "C 1s binding energy from the clean face's vacuum level, in eV", "methods_and_checks": ["Plane-wave PAW DFT in VASP 6.6.1, as the difference of total energies with and without a core hole, corrected on a surface for the hole's periodic images. Each functional takes the same structure, which r²SCAN+rVV10 in our DFT code relaxed, mostly from a learned potential's proposal. Each element's binding energies are tied to one measured line, so the functionals' agreement on their size shows little, and it's their changes between members that test them. The runs have a frozen core, and on our test molecules r²SCAN's 2p shifts of Al, Si, P and S were on average 6 to 7% larger than all-electron PySCF's, by up to 0.6 eV, and some metals' were off by as large a share or more. A small shift whose initial- and final-state parts nearly cancel can be off by a larger one. A member with unlike atoms of an element gives the sort that its note names. Unless the quantity names an element, that atom can be of another element from one member to the next, as the one that binds comes first. Outside metals each face has its own zero, its vacuum level, so a change of binding energy between faces includes that of their potentials, and spectra wouldn't show it as it stands. Members can differ in their site and coverage, and their own records have the known errors."], "members": [{"member": "α-cristobalite SiO₂(101) with 4.9 single silanols per nm²", "note": "1s of C in MeOH (which has no bond to the surface), bonded to 3 H and O; its sort is unchecked against measurements", "r²SCAN": 292.7, "HSE06": 292.73, "PBEsol": 292.64}, {"member": "α-cristobalite SiO₂(101) with 2.4 OSiMe₃ and 2.4 OH per nm²", "note": "1s of C in MeOH (which has no bond to the surface), bonded to 3 H and O; its sort is unchecked against measurements", "r²SCAN": 291.25, "HSE06": 291.27, "PBEsol": 291.16}], "agreement": {"margin": 0.1, "all methods": {"on_each_member's_sign": {"agree": 2, "disagree": 0}, "on_each_pair's_order": {"agree": 1, "disagree": 0}}, "HSE06 against r²SCAN": {"on_each_member's_sign": {"agree": 2, "disagree": 0}, "on_each_pair's_order": {"agree": 1, "disagree": 0}, "mean_difference": 0.025, "mean_absolute_difference_as_percent_of_the_mean_size": 0.0, "mean_absolute_difference_in_changes_between_members_as_percent_of_their_mean_size": 0.7}, "PBEsol against r²SCAN": {"on_each_member's_sign": {"agree": 2, "disagree": 0}, "on_each_pair's_order": {"agree": 1, "disagree": 0}, "mean_difference": -0.075, "mean_absolute_difference_as_percent_of_the_mean_size": 0.0, "mean_absolute_difference_in_changes_between_members_as_percent_of_their_mean_size": 2.1}}}, {"quantity": "shift from free MeOH's C bonded to 3 H and O, in eV", "methods_and_checks": ["Plane-wave PAW DFT in VASP 6.6.1, as the difference of total energies with and without a core hole, corrected on a surface for the hole's periodic images. Each functional takes the same structure, which r²SCAN+rVV10 in our DFT code relaxed, mostly from a learned potential's proposal. Each element's binding energies are tied to one measured line, so the functionals' agreement on their size shows little, and it's their changes between members that test them. The runs have a frozen core, and on our test molecules r²SCAN's 2p shifts of Al, Si, P and S were on average 6 to 7% larger than all-electron PySCF's, by up to 0.6 eV, and some metals' were off by as large a share or more. A small shift whose initial- and final-state parts nearly cancel can be off by a larger one. A member with unlike atoms of an element gives the sort that its note names. Unless the quantity names an element, that atom can be of another element from one member to the next, as the one that binds comes first. Outside metals each face has its own zero, its vacuum level, so a change of binding energy between faces includes that of their potentials, and spectra wouldn't show it as it stands. Members can differ in their site and coverage, and their own records have the known errors."], "members": [{"member": "α-cristobalite SiO₂(101) with 4.9 single silanols per nm²", "note": "1s of C in MeOH (which has no bond to the surface), bonded to 3 H and O; counted from free MeOH's C bonded to 3 H and O; its sort is unchecked against measurements", "r²SCAN": 0.2, "HSE06": 0.2, "PBEsol": 0.16}, {"member": "α-cristobalite SiO₂(101) with 2.4 OSiMe₃ and 2.4 OH per nm²", "note": "1s of C in MeOH (which has no bond to the surface), bonded to 3 H and O; counted from free MeOH's C bonded to 3 H and O; its sort is unchecked against measurements", "r²SCAN": -1.25, "HSE06": -1.26, "PBEsol": -1.32}], "agreement": {"margin": 0.1, "all methods": {"on_each_member's_sign": {"agree": 2, "disagree": 0}, "on_each_pair's_order": {"agree": 1, "disagree": 0}}, "HSE06 against r²SCAN": {"on_each_member's_sign": {"agree": 2, "disagree": 0}, "on_each_pair's_order": {"agree": 1, "disagree": 0}, "mean_difference": -0.005, "mean_absolute_difference_as_percent_of_the_mean_size": 0.7, "mean_absolute_difference_in_changes_between_members_as_percent_of_their_mean_size": 0.7}, "PBEsol against r²SCAN": {"on_each_member's_sign": {"agree": 2, "disagree": 0}, "on_each_pair's_order": {"agree": 1, "disagree": 0}, "mean_difference": -0.055, "mean_absolute_difference_as_percent_of_the_mean_size": 7.6, "mean_absolute_difference_in_changes_between_members_as_percent_of_their_mean_size": 2.1}}}]}